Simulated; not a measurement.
{"formula": "KBrO2F2", "space_group": "Cmcm", "property": "refractive index and optical absorption", "method": {"name": "r²SCAN by independent particles, moved to HSE06's gap, without excitons, local fields, phonons or spin–orbit coupling", "program": "dft", "known_error": "In our tests on 54 crystals with direct gaps over 1.2 eV, it missed the refractive index measured below the gap by 3% on average, while Abbe numbers were about a quarter too high, and absorption near the edge was often only half the measured."}, "notes": ["Local fields, which are strong in a molecule or a molecular ion, would lower the index most along its bonds, and can halve the birefringence.", "Coordinates of k are in the reciprocal axes of the conventional cell.", "The remaining notes are on the crystal's structure and ground state.", "The gap of a halide in r²SCAN is typically 25 to 35% too narrow, by our tests."], "values": {"refractive_index_at_long_wavelengths": 1.56, "electronic_permittivity": 2.44, "refractive_index_at_589_nm": 1.58, "refractive_index_at_589_nm_by_polarisation": {"along a": 1.64, "along b": 1.45, "along c": 1.65}, "birefringence_at_long_wavelengths": 0.178, "birefringence_at_589_nm": 0.191, "abbe_number": 35, "onset_of_direct_absorption_at_1_per_μm_eV": 6.11, "onset_above_band_gap_eV": 0.14, "onset_of_direct_absorption_at_10_per_μm_eV": 6.15, "direct_absorption_at_589_nm_per_μm": 0, "efficiency_of_an_ideal_solar_cell_0.5_μm_thick_by_direct_absorption_percent": 0.0}, "structure": {"cell": {"a": 7.33, "b": 8.198, "c": 7.906}, "sites": [["K", "4a", 0, 0, 0], ["Br", "4c", 0, 0.4407, 0.25], ["O", "8f", 0, 0.3266, 0.0836], ["F", "8g", 0.2304, 0.9681, 0.25]], "relaxed_in": "r²SCAN", "starting_structure": "a calculated one from the Open Quantum Materials Database"}, "ground_state": {"method": "r²SCAN", "program": "dft", "energy_above_hull_meV_per_atom": 111, "magnetic_order": "none"}, "notes_on_the_results": {"notes": ["Every transition is moved up by 1.25 eV, which makes the least direct gap 5.98 eV, as in HSE06. That is also its band gap, to within 0.02 eV.", "The transition across r²SCAN's least direct gap, at a point near k = (0.39, 0, 0), is forbidden or nearly so: its Kane energy 2|p|²/m is under 0.01 eV. The first transition at that point whose mean Kane energy is 1 eV or more lies 0.31 eV higher.", "The polarisations' onsets lie close together: their spread, from where one reaches 1 per μm to where all do, is 0.06 eV.", "Up to 13 eV, the mean ε₂, smoothed by 0.1 eV, has peaks of 5.0 at 6.3 eV, 9.3 at 8.1 eV, 1.0 at 9.3 eV and 0.66 at 10.1 eV.", "The onsets share the error of HSE06's gap. In our tests on crystals other than halides to which it gave 4 to 6 eV, HSE06 missed 14 measured band gaps by 0.4 eV on average, nearly always too narrow, and 28 edges of absorption by as much, either way."]}, "run_times": {"this_property": ["HSE06 single point with band energies (12 atoms, 32 k-points, bands at 4 k-points): 11 s on 16 vCPUs (Intel Xeon).", "r²SCAN single point with independent-particle optics (12 atoms, 72 k-points, 36-point k-mesh for the optics, 89 bands, k·p interpolation between the k-points): 46 s on 4 vCPUs (Intel Xeon).", "r²SCAN single point with independent-particle optics (12 atoms, 72 k-points, 1 k-point for the optics, 28 empty bands): 12 s on 4 vCPUs (Intel Xeon).", "Together these used 6.8 vCPU-minutes."]}}